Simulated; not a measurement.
{"formula": "C4H12O6P2", "space_group": "P-1", "property": "spin–orbit splittings at the band edges", "method": {"name": "r²SCAN with spin–orbit coupling", "program": "dft", "known_error": "In our tests on 11 semiconductors with no atom heavier than tellurium, r²SCAN's split-off energies were typically 5% under the measured ones (in Carrier and Wei, arXiv:cond-mat/0403409), while its gaps are usually too narrow, and its spin splittings have had only one test against measurement (Sakano et al., arXiv:1205.3005)."}, "notes": ["The bands, and so the gap, were made self-consistent with spin–orbit coupling, with no atom moved.", "The crystal has an inversion, which with time reversal keeps every level twofold, so no band's spins are split.", "Coordinates of k are in the reciprocal axes of the conventional cell.", "The remaining notes are on the crystal's structure and ground state.", "In a crystal of molecules, the gap in r²SCAN+rVV10 was typically 35 to 45% narrower than by G₀W₀ in our tests."], "structure": {"cell": {"a": 5.787, "b": 8.994, "c": 9.278, "alpha": 62.4, "beta": 87.35, "gamma": 88.7}, "sites": [["C", "2i", 0.0788, 0.0252, 0.0485], ["C", "2i", 0.212, 0.1853, 0.9371], ["C", "2i", 0.3866, 0.5362, 0.515], ["C", "2i", 0.4293, 0.6944, 0.5316], ["H", "2i", 0.0356, 0.3653, 0.1807], ["H", "2i", 0.0247, 0.9566, 0.8592], ["H", "2i", 0.1017, 0.0933, 0.5526], ["H", "2i", 0.0941, 0.2896, 0.8711], ["H", "2i", 0.2003, 0.9234, 0.1136], ["H", "2i", 0.2723, 0.565, 0.4146], ["H", "2i", 0.2983, 0.4421, 0.6252], ["H", "2i", 0.3182, 0.1652, 0.847], ["H", "2i", 0.3669, 0.5285, 0.0941], ["H", "2i", 0.3889, 0.9112, 0.7476], ["H", "2i", 0.436, 0.3267, 0.3819], ["H", "2i", 0.4879, 0.798, 0.4154], ["P", "2i", 0.1837, 0.7686, 0.6003], ["P", "2i", 0.4034, 0.2531, 0.04], ["O", "2i", 0.0159, 0.2034, 0.517], ["O", "2i", 0.1176, 0.6201, 0.7713], ["O", "2i", 0.2353, 0.9275, 0.611], ["O", "2i", 0.2899, 0.3503, 0.1204], ["O", "2i", 0.4041, 0.6399, 0.0886], ["O", "2i", 0.5138, 0.0856, 0.1656]], "relaxed_in": "r²SCAN+rVV10", "starting_structure": "a measured one from the Crystallography Open Database"}, "values": {"r²SCAN_gap_without_the_coupling_eV": 6.97, "r²SCAN_gap_with_the_coupling_eV": 6.97, "valence_top_at": "zone-boundary point k = (0, 0.5, 0.5)", "conduction_bottom_at": "Γ", "valence_spin_splitting_meV": 0, "valence_spin_splitting_coefficient_α_eV_Å": 0, "conduction_spin_splitting_meV": 0, "conduction_spin_splitting_coefficient_α_eV_Å": 0}, "ground_state": {"method": "r²SCAN+rVV10", "program": "dft", "energy_above_hull_meV_per_atom": 18, "magnetic_order": "none"}, "notes_on_the_results": {"notes": ["Without the coupling, neither edge is a threefold level that lies clear of the other bands, so no split-off energy is given.", "The remaining notes are on the crystal's structure and ground state.", "Its volume ends 6% smaller than in the measured structure from which it began. The calculation leaves out thermal and zero-point expansion."]}, "run_times": {"this_property": ["r²SCAN single point, 2 runs (48 atoms): 7 s (36 k-points) and 14 s (96 k-points) on 16 vCPUs (AMD EPYC).", "r²SCAN single point with band energies, 2 runs (48 atoms, 36 k-points): 11 s (bands at 29 k-points) and 22 s (bands at 116 k-points) on 16 vCPUs (AMD EPYC).", "r²SCAN+SOC single point with band energies (48 atoms, 36 k-points, with a search for the band edges over many further k-points): 26 s on 16 vCPUs (AMD EPYC).", "Together these used 21 vCPU-minutes."]}}